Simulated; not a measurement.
{"formula": "CuTiPSe5", "space_group": "P-1", "property": "point defect", "of": {"defect": "As on Se's site", "site": ["Se", "2i", 0.0925, 0.0806, 0.2943]}, "method": {"name": "HSE06 supercell at one k-point, with the atoms held where r²SCAN+rVV10 left them after a search in PBEsol, and corrected for its size", "program": "VASP 6.6.1, with our DFT code for the band gap and the permittivities, and pydefect 0.10.1 for the correction"}, "notes": ["Only the nearest neighbours are listed, so longer bonds may be left out.", "The remaining notes are on the crystal's structure and ground state.", "r²SCAN+rVV10 puts Cu's and Ag's filled d levels too high, so such a compound's gap is typically 0.6 to 1.1 eV too narrow, and can close."], "structure": {"cell": {"a": 7.29, "b": 7.202, "c": 15.276, "alpha": 78.32, "beta": 89.96, "gamma": 76.75}, "sites": [["Cu", "2i", 0.0355, 0.3471, 0.3714], ["Cu", "2i", 0.447, 0.732, 0.8628], ["Ti", "2i", 0.2256, 0.4997, 0.4998], ["Ti", "2i", 0.2727, 0.5028, 0.9999], ["P", "2i", 0.0649, 0.2148, 0.1554], ["P", "2i", 0.4636, 0.6578, 0.6478], ["Se", "2i", 0.0088, 0.4596, 0.8848], ["Se", "2i", 0.0616, 0.2289, 0.529], ["Se", "2i", 0.0925, 0.0806, 0.2943], ["Se", "2i", 0.1534, 0.8667, 0.9257], ["Se", "2i", 0.2516, 0.5549, 0.3283], ["Se", "2i", 0.275, 0.4438, 0.6717], ["Se", "2i", 0.3191, 0.1395, 0.0716], ["Se", "2i", 0.4122, 0.8996, 0.7113], ["Se", "2i", 0.4393, 0.7597, 0.4997], ["Se", "2i", 0.4754, 0.612, 0.1003]], "relaxed_in": "r²SCAN+rVV10", "starting_structure": "a guess, made by putting other elements into another crystal's structure, and relaxing or resizing it with learned potentials"}, "values": {"host_band_gap_eV": 0.93, "stable_charges": [1, 0], "further_charges_may_be_stable": true, "transition_levels": [{"charges": "+1/0", "above_valence_band_eV": 0.46, "below_conduction_band_eV": 0.47}]}, "ground_state": {"method": "r²SCAN+rVV10", "program": "our DFT code", "energy_above_hull_meV_per_atom": 0, "magnetic_order": "none"}, "notes_on_the_results": {"notes": ["Charges from +1 to −1 were calculated, in a supercell of 96 atoms whose images lie 11.4 Å apart. There, at one mean-value k-point, away from Γ, VASP relaxed ten defect structures with PBEsol, and then, with r²SCAN+rVV10, the best at each charge that the defect held. A relaxation stops, often at its first step in the second functional, once it is predicted to gain under 4 meV more in the first or 8 meV in the second, and that gain is counted. One that runs out of steps may have up to 50 meV left. The size correction (after Kumagai and Oba) uses a static permittivity of 6.7 to 19.0 by axis, from our DFT code's perturbation theory with r²SCAN. That functional gives this crystal a direct gap of only 0.40 eV, so the permittivity is a rough one, from a coarse k-mesh that avoids the points of high symmetry. Of three sites it is on the one that is lowest at a charge of −1, by 0.26 and 0.61 eV in PBEsol. Its other charges were started only there, and on another site its levels may differ. Of the ten sites that Se has, only three were calculated.", "VASP then ran HSE06 on three of the defect's structures and on the perfect cell, with the atoms held. Those are the states that were stable in r²SCAN or might become so, and the hybrid hasn't tested any other charge. The valence-band top is the perfect cell's highest level, moved by r²SCAN's step from its k-point to the true top, and the gap of 0.9 eV is HSE06's by our DFT code.", "As the Fermi level rises through the gap, the defect's charge goes from +1 to 0. (+1/0) lies 0.46 eV above the valence-band top and 0.47 eV below the conduction-band bottom. No negative state was found to be stable in the gap (but no starting structure put a second electron into the first one's distortion).", "Counting from the valence-band top, the study from r²SCAN+rVV10's energies, in the same gap, has (+1/0) at 0.73 eV. That study's energy at a charge of 0 isn't plain r²SCAN's, whose self-interaction tends to spread a carrier. The trapped electron's energy is taken from its orbital, as calculated in the same structure without that carrier.", "At a charge of 0, with one unpaired electron and 79% of the atoms' spin on two Ti, it has 1 P at 2.36 Å, 1 Cu at 2.38 Å and 1 Se at 2.47 Å, where Se had 1 P at 2.14 Å and 1 Cu at 2.41 Å, and lies 0.6 Å off the site. At a charge of +1, it has 1 P at 2.37 Å, 1 Cu at 2.39 Å and 1 Se at 2.48 Å, where Se had 1 P at 2.14 Å and 1 Cu at 2.41 Å, and lies 0.6 Å off the site."], "on_the_method": {"known_error": "Only two deep acceptors' levels were checked, which were 0.06 and 0.13 eV deeper than measured."}}, "run_times": {"this_property": ["Our DFT code, r²SCAN single point, 2 runs (32 atoms): 12 s (16 k-points) and 31 s (60 k-points) on 16 vCPUs (AMD EPYC).", "Our DFT code, r²SCAN single point with band energies, 3 runs (32 atoms): from 21 s (24 k-points, bands at 4 k-points) to 87 s (36 k-points, bands at 134 k-points) on 16 vCPUs, summing to 2.4 min.", "Our DFT code, HSE06 single point with band energies (32 atoms, 12 k-points, bands at 2 k-points): 5.8 min on 32 vCPUs (Intel Xeon).", "Our DFT code, HSE06 single point (32 atoms, 12 k-points): 4.2 min on 32 vCPUs (Intel Xeon).", "Our DFT code, r²SCAN DFPT permittivity and Born charges with their ground state (32 atoms, 12 k-points): 32 min on 16 vCPUs (AMD EPYC).", "Our DFT code, r²SCAN DFPT Γ-point phonons with their ground state (32 atoms, 12 k-points): 2.6 min on 16 vCPUs (AMD EPYC).", "pydefect, finite-size charge corrections, 18 runs: 2 to 4 s each on 4 vCPUs, summing to 45 s.", "Its runs, timed or not, include those on the perfect crystal, and the semilocal search for the defect's structures."]}}